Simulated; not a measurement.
{"series": "MoO2I2* + H* → MoO2I* + HI* on Mo(321)", "what_changes": "the layer that covers the face", "about": "These values are gathered from the members' own records, and the series may have further members that aren't given here. A pair of members is compared in the methods that have both. The methods disagree on it if two put it in opposite orders, each by more than any stated margin, and it's otherwise too close to tell if one is within that margin. Signs are counted likewise. A percentage is null where the mean size is within the margin. Agreement between methods doesn't show that they're right.", "quantities": [{"quantity": "the top above the reactants, in eV", "methods_and_checks": ["Plane-wave PAW DFT. rev-vdW-DF2 made the structures and vibrations, from starts that learned potentials proposed, and r²SCAN+rVV10, optB88-vdW and RPBE are single points on those structures. optB88-vdW is close kin to rev-vdW-DF2, so their agreement shows little. RPBE has no dispersion, so it binds large fragments too weakly, to the slab and to each other. A star marks what is adsorbed. Energies are electronic, with no zero-point energy unless they say so. PET-MAD ran with D3 dispersion. A covered cell keeps its whole layer, and no barrier to getting through that is counted. Against 15 barriers of small molecules on Ru, Rh, Ir and NiAl, derived from measurements (three are those of functionals that match molecular beams, one of them RPBE), the mean absolute error was 0.41 eV (46% of the mean size) in rev-vdW-DF2, 0.50 (55%) in r²SCAN+rVV10, 0.35 (39%) in optB88-vdW and 0.16 (18%) in RPBE. On average rev-vdW-DF2 put the 7 from the gas 0.56 eV (77%) too low, the 5 splittings on the surface 0.29 eV (31%) too low and the 3 recombinations 0.28 eV (22%) too high. In rev-vdW-DF2, 29 differences between them of over 0.2 eV (0.87 on average) were 58% off, and 86% had the right sign. So rev-vdW-DF2 missed our pass mark (0.2 eV and 25%, with differences under 50% off and 85% right in sign). RPBE met it. Trends between faces are barely tested. No measured case had a halogen, a precursor or a large ligand, or was on Mo or a silicide. That check is of clean faces. Among spectators only two values were checked, water's binding among O on Ru and CO's barrier to burning among O on Rh (with 0.44 of a layer, against the measured 0.5), and the mean absolute error was 0.18 eV (20% of the mean size) in rev-vdW-DF2, 0.33 (37%) in r²SCAN+rVV10, 0.18 (21%) in optB88-vdW and 0.27 (30%) in RPBE. These are too few for a pass."], "members": [{"member": "none", "note": "On the lowest proposed path DFT couldn't converge this step's saddle, so the barrier is only an estimate, which may be too high or too low.", "r²SCAN+rVV10": 2.28, "optB88-vdW": 2.1, "RPBE": 1.95}, {"member": "H*, 12 in the cell, or 10.8 a nm²", "note": "On the lowest proposed path DFT couldn't converge this step's saddle, so the barrier is only an estimate, which may be too high or too low. Its own record lists doubts. ", "r²SCAN+rVV10": 2.28, "optB88-vdW": 2.22, "RPBE": 2.03}]}]}